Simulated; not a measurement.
{"material": "KSbO₃/LaSc₀.₇₅In₀.₂₅O₃ on KSbO₃(001)", "family": "junctions of perovskite oxides", "design": {"substrate": "KSbO3", "face": "001", "first": "KSbO3", "second": "LaSc0.75In0.25O3"}, "method": "PAW at 520 eV. Each layer is relaxed in r²SCAN as a strained bulk crystal. Its band edges are those of a dielectric-dependent hybrid, which is PBE0 with its share of exact exchange set once to the inverse of the layer's electronic permittivity in r²SCAN. r²SCAN adds the shifts from a finer k-mesh and from spin–orbit coupling. The potentials at the atoms of an r²SCAN superlattice line up the two layers, whose middles are held while the interfaces relax, and the barriers are the mean of its two interfaces'.", "check_against_measurements": {"summary": "The barrier for holes was compared with five measured junctions (Schafranek et al., 2011; Treske et al., 2015; Baniecki et al., 2017; Kim et al., 2019; Hoffmann et al., 2026), which are too few for a verdict. Two of the five are photoemission values that their authors think 0.3 and 0.4 eV too small, and two more junctions were left out since laboratories disagree. Its mean error was 0.58 eV in a value, more than the measured values' mean size of 0.34 eV, and 0.43 eV in a change between two junctions, which beats predicting no change (0.73 eV) only through one of the five. Two barriers calculated as 1.1 eV were measured as 0.16 and 0.30 eV, and one calculated as −0.54 eV as 0.15 eV. HSE06, which hadn't been chosen beforehand, did better on the same five, with 0.37 eV in a value and 0.16 eV in a change. The barrier for electrons did worse than predicting no change, with a mean error of 1.2 eV on six junctions, whose values were derived from valence offsets and gaps, or from tunnelling fits that their authors call underestimates (Kim et al., 2017 and 2019; Cho et al., 2021). Alloys and the gaps are unchecked.", "properties": {"barrier for holes": {"bar": "missed, with too few cases, an error in a change of 0.43 eV, against a bar of 0.35 and 0.73 for predicting no change, and an error in a value of 0.58 eV, against a bar of 0.17", "least_change_taken_as_resolved": "0.75 eV"}}, "failed": {"barrier for electrons": "an error in a change of 0.83 eV, against a bar of 0.13 and 0.27 for predicting no change"}}, "no_result": "A layer has next to no gap in r²SCAN, so it has no permittivity to set the hybrid by.", "run_times": ["r²SCAN relaxation of a strained layer in the DFT code, 4 runs (20 atoms): 31 to 66 s each on 16 vCPUs (AMD EPYC).", "r²SCAN bands and permittivity of a strained layer in the DFT code, with no result: 6 s on 16 vCPUs (AMD EPYC).", "r²SCAN bands and permittivity of a strained layer in the DFT code (20 atoms): 218 s on 16 vCPUs (Intel Xeon).", "r²SCAN relaxation of the superlattice (120 atoms): 1,137 s on 16 vCPUs (Intel Xeon)."]}